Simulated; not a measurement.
{"film": "amorphous Sn–Zn oxide (Sn:Zn = 1:2)", "defect": "an oxygen vacancy", "series": "Oxygen vacancies in amorphous Sn–Zn oxide (Sn:Zn = 1:2), from site to site", "method": "Plane-wave PAW DFT in our DFT code, at the one k-point (¼, ¼, ¼) and at the film's own fixed lattice. r²SCAN found the structures, with the middle of a smooth cutoff at 330 eV in the searches and then at 540 eV. HSE06, DD-PBE0 and HISS are single points at those structures, at 510 eV. DD-PBE0 has 1/ε∞ = 0.269 of exact exchange, by the film's calculated ε∞, and HISS is a double range-separated hybrid. An even number of electrons was relaxed without spin, and then tested for a lower magnetic state in r²SCAN, but in the hybrids only at saddles with a narrow gap. \"HSE06, relaxed\" is no single point, but has each structure converged again in HSE06. At each charge DFT relaxed starting structures about the site, and for a full shell that stayed there a learned potential proposed more. The lowest form at the site was taken, which needn't be the lowest in the cell. Where hops were searched, it then settled, step by step, into any lower minimum that it reaches with its electrons kept, either over less than 0.2 eV or, if that minimum is no hop away, by a way no higher than its lowest hop. Values are for the settled form unless they say otherwise. A vacancy lies at that O site of the perfect film which is left over when all O are matched to those by the least movement, so it can move while trapped electrons stay on some of the same metals. An ionised one often settles at another site, and its main level then includes that move. Annealing, which wasn't done, would let an ionised one find lower sites and the glass close up further about it, and so raise its levels. Where no other start held two electrons, some moved metals or an O by 1 to 3 Å to make room for them, and how fast such a form arises is unknown. A formation energy has the Fermi level at the conduction edge, counts O from ½O₂ and H from ½H₂ at rest, and has Kumagai and Oba's correction for a charge's images. A level (q/q′) is the Fermi level at which those charges tie. Levels are counted from the same method's conduction edge in the perfect cell, with its atoms at rest, so a negative one is in the gap and a positive one in the band. That edge is at Γ, from a 2×2×2 mesh. Electrons that spread over more than a quarter of the atoms are the band's, and give no value. Atoms' shares and charges, lengths and harmonic wavenumbers are r²SCAN's. A free energy adds the ideal gas and three modes for each atom that comes or goes, and no other change in the film's vibrations or edges. To see whether the glass itself had relaxed, each full shell's form was undone, with any missing O put back in the best of up to 25 holes. A form one hop away wasn't, and may include such a gain. It's the end of one of the lowest few hops, and others may end lower. A metal counts as bonded to O and to H within 2.6 and 2.35 Å for Sn and 2.5 and 2.25 Å for Zn. A bond to O is broken or made if it passes that by 0.15 Å on both sides. Coordinates are in Å from the O, the vacant site, the H or the middle of two H.", "film's_making": "The film is modelled by 6 cubic and periodic cells of 154 atoms, with no surface and no hydrogen of their own. They're fully oxidised (Sn at +4, Zn at +2), so no cation dopes them, and they have no carriers. A learned potential cooled each from a melt, at 30 K/ps from 1,900 to 700 K, at no pressure. Its cations began mixed at random, and cells so small can't show whether they would separate. 1 more of this film's cells was dropped for beginning to crystallise. r²SCAN relaxed the cells to zero pressure, though a cube keeps a shear stress, mostly of 1 to 2 GPa, and aged them: it put a vacancy (neutral, and +2) or a proton at each O, or a hydride beside each metal atom, relaxed, undid that and relaxed again, and kept forms that were over 0.04 eV lower with no O–O or metal–metal bond. A wider search can still find lower ones. A sputtered or ALD film isn't made so, and its structure may differ.", "known_errors": "A random sample of defects was repeated, across some tens of amorphous oxides of In or Sn with various other cations. At the same structures, 34 r²SCAN levels differed in VASP by 0.03 eV, and 70 formation energies by 0.05 (root mean squares; 2 and 4% of the gap). From each method's conduction edge, 136 levels lay on average 0.53 eV higher in r²SCAN than in the RPA with G₀W₀'s edge, and 0.38 higher in HSE06 (20 and 14% of G₀W₀'s gap). DD-PBE0's and HISS's differed from the RPA's by 2 and 4% of it (root mean squares), though their gaps are 19 and 23% wider. None of those was a one-electron level, or that of a hydroxyl's own search. The following tests are of the same methods in amorphous In–Ga–Zn oxides, and not in this film. At 34 sites r²SCAN's search was repeated with twice the effort and another seed. Of their 60 forms, 49 kept their energy within 0.05 eV. Seven came out lower, by up to 0.4 eV (about 30% of r²SCAN's gap), and four higher, by up to 0.75. Forms in five compositions were relaxed again in cells eight times as large, in r²SCAN at the lower cutoff and with no new search. Some bare vacancies then gave their electrons to the band, and fell by 0.4 to 1.5 eV (30% of r²SCAN's gap or more), so the small cell can hold forms that a film wouldn't. They were all three neutral ones whose filled level lay within 0.3 eV of the conduction edge, three of 13 from there to 0.7, and seven of nine at +1 within 0.6, but none of 13 deeper forms. With electrons kept at the defect, 39 levels moved by 0.05 eV (root mean square; 4% of that gap), and 81 formation energies by 0.06, but 20 others, in which more than five atoms move over 0.5 Å, by 0.18 (15%). Where the ionised vacancy barely stays at its site, how far it settles depends on the search. ", "lab_check": "Nothing that this method gives for defects in this film has been checked against measurements. Against six measured amorphous oxides with Sn or Mg, HSE06's gaps were on average 31% too narrow, and HISS's and DD-PBE0's 12 and 15% off (root mean squares). What follows is of the same method in oxides of In, Ga and Zn alone. We found no measured thermodynamic level or formation energy of this defect in an amorphous film, so those and their trends with composition are unchecked. In crystalline ZnO, each method makes the vacancy deep, with no stable +1 charge, as is observed. Its filled level's depth there was 32% (1.0 eV) less than its absorption peak's energy in HSE06, which misses our bar of 0.8 eV, and 9 to 11% less in DD-PBE0 and HISS. With no bar set, 53 neutral vacancies' filled levels in amorphous InGaZnO₄ were compared with the mean optical depths of states in two sorts of transistor, which were put down to vacancies only by comparison with DFT. On average HSE06's were 17 and 31% too shallow, DD-PBE0's 36 and 13% too deep, and HISS's within 15%. HSE06's gap of amorphous InGaZnO₄ is 21% under measured ones, and DD-PBE0's and HISS's are 8 to 9% over.", "cell": {"atoms": "Sn22 Zn44 O88", "side_Å": 12.42, "film's_density_g/cm³": 5.98}, "site": "cell 6, site 82 (Sn2Zn2), an O that was chosen at random, apart from its cell's others", "that_O_in_the_perfect_film": {"its_metals_(and_how_many_O_each_has)": "Sn at 2.02 Å (6 O), Zn at 2.04 Å (4 O), Zn at 2.06 Å (4 O), Sn at 2.13 Å (6 O)", "Bader_charge_e": -1.3, "electron's_potential_energy_over_the_mean_at_O_eV": -0.42, "atoms_within_3.5_Å_xyz": "O 0.00 0.00 0.00; Sn 0.06 1.53 -1.32; Zn -1.23 -0.39 1.57; Zn -0.11 -1.92 -0.73; Sn 2.08 -0.13 0.46; O 1.77 -1.52 -1.06; O -0.64 -2.22 1.20; O 2.11 1.16 -1.20; O -0.18 2.76 0.37; O -2.65 0.79 0.99; O 1.80 -1.03 2.33; O 0.09 0.50 -3.10; O 2.20 1.54 1.76; O -1.94 2.08 -1.49; O -0.65 0.47 3.15; Zn 1.99 -0.39 -2.78"}, "cell's_gap_eV": {"r²SCAN": 1.21, "HSE06": 2.34, "DD-PBE0": 3.22, "HISS": 3.26, "HSE06, relaxed": 2.4}, "calculated_static_permittivity_in_the_correction": 14.5, "charges": [{"charge": "+2", "starting_structures": "29, of which 3 went to another place or bonding", "film's_change": {"furthest_move": "O by 1.15 Å", "move_over_0.5_Å": "1 O and 3 Zn", "bonds_broken": "3 Zn–O", "bonds_made": "4 Zn–O"}, "atoms_within_3.5_Å_xyz": "Zn -0.32 -1.69 -0.98; Sn 0.02 1.61 -1.31; O -0.22 -0.12 -2.21; O -0.65 -1.98 1.02; O 1.67 -1.45 -0.80; Sn 2.28 -0.11 0.57; O -0.22 2.41 0.52; O 2.02 1.13 -1.09; Zn -1.61 -0.58 2.03; O -2.53 0.61 0.77; O 1.81 -1.02 2.34; O 2.24 1.54 1.80; O -0.64 0.57 3.16; Zn 1.92 -0.45 -2.63; O -1.94 2.22 -1.52", "formation_energy_eV": {"r²SCAN": 3.62, "HSE06": 3.95, "DD-PBE0": 4.77, "HISS": 5.12, "HSE06, relaxed": 4.05}, "of_which_the_images'_correction_in_r²SCAN_eV": 0.36, "a_lower_form_one_hop_away": {"hop": "the vacancy moves", "barrier_in_r²SCAN_eV": 0.39, "formation_energy_eV": {"r²SCAN": 3.05, "HSE06": 3.4, "DD-PBE0": 4.23, "HISS": 4.69, "HSE06, relaxed": 3.49}}}, {"charge": "+1", "starting_structures": "6, of which 1 gave electrons to the conduction band", "trapped_electrons": {"of_the_highest_filled_level": "Sn with 5 O has 18% (and gains 0.36 e), Sn with 5 O has 7% (and gains 0.21 e)", "closest_of_those_metals": "Sn–Sn at 3.22 Å, against 3.16 in the perfect film"}, "film's_change": {"furthest_move": "O by 1.24 Å", "move_over_0.5_Å": "2 O and 1 Zn", "bonds_broken": "2 Zn–O", "bonds_made": "4 Zn–O"}, "trapped_electrons'_Kohn–Sham_level_eV": {"r²SCAN": -0.12, "HSE06": -0.55, "DD-PBE0": -1.31, "HISS": -0.99, "HSE06, relaxed": -0.7}, "formation_energy_eV": {"r²SCAN": 3.76, "HSE06": 3.92, "DD-PBE0": 4.37, "HISS": 4.83, "HSE06, relaxed": 3.97}, "of_which_the_images'_correction_in_r²SCAN_eV": 0.06}, {"charge": "0", "starting_structures": "37", "trapped_electrons": {"of_the_highest_filled_level": "Sn with 5 O has 19% (and gains 0.78 e), Zn with 3 O has 16% (and gains 0.30 e)", "closest_of_those_metals": "Sn–Zn at 2.80 Å, against 3.51 in the perfect film"}, "film's_change": {"furthest_move": "Zn by 0.75 Å", "move_over_0.5_Å": "3 Zn", "bonds_broken": "1 Zn–O", "bonds_made": "2 Zn–O"}, "atoms_within_3.5_Å_xyz": "Zn -0.40 -1.48 -0.68; Sn -0.13 1.24 -1.29; Sn 2.21 -0.12 0.51; O 1.59 -1.46 -0.90; O -0.72 -2.03 1.22; O 2.06 1.10 -1.15; O -0.24 2.55 0.47; Zn -1.64 -0.55 2.11; O -2.61 0.69 0.94; O 1.79 -1.01 2.34; O 2.23 1.54 1.77; O 0.12 0.48 -3.26; O -2.05 2.13 -1.50; O -0.64 0.59 3.21; Zn 1.96 -0.36 -2.77", "trapped_electrons'_Kohn–Sham_level_eV": {"r²SCAN": -0.65, "HSE06": -1.27, "DD-PBE0": -2.07, "HISS": -1.82, "HSE06, relaxed": -1.34}, "formation_energy_eV": {"r²SCAN": 3.59, "HSE06": 3.45, "DD-PBE0": 3.52, "HISS": 3.98, "HSE06, relaxed": 3.45}}], "level_(+2/0)_from_the_conduction_edge_eV": {"r²SCAN": -0.02, "HSE06": -0.25, "DD-PBE0": -0.62, "HISS": -0.57, "HSE06, relaxed": -0.3}, "that_level_with_the_lower_forms_one_hop_away_eV": {"r²SCAN": 0.27, "HSE06": 0.03, "DD-PBE0": -0.35, "HISS": -0.35, "HSE06, relaxed": -0.02}, "stable_charge_at_the_conduction_edge,_before_any_hop": {"r²SCAN": "0", "HSE06": "0", "DD-PBE0": "0", "HISS": "0", "HSE06, relaxed": "0"}, "those_methods_agree_on_it": true, "levels_with_every_charge_at_the_chosen_site_eV": {"(+2/+1)": {"r²SCAN": 0.14, "HSE06": -0.04, "DD-PBE0": -0.4, "HISS": -0.29, "HSE06, relaxed": -0.07}, "(+1/0)": {"r²SCAN": -0.17, "HSE06": -0.46, "DD-PBE0": -0.85, "HISS": -0.85, "HSE06, relaxed": -0.52}}, "correlation_energy_U_there,_the_second_electron's_level_less_the_first's_eV": {"r²SCAN": -0.31, "HSE06": -0.42, "DD-PBE0": -0.45, "HISS": -0.56, "HSE06, relaxed": -0.45}, "notes": ["At charge +1, in r²SCAN and HSE06, the highest filled level lies over the conduction edge or within 0.6 eV of it, so in a larger cell the band may take its electrons.", "In r²SCAN and HSE06, the other charge is the stable one after that hop."], "note_on_the_runs": "A run of rough relaxations has up to four, with the time of all and the steps of the longest.", "run_times": ["rough r²SCAN relaxations of a search, in our DFT code, 40 runs (153 to 154 atoms): 78 to 1,380 s each on 4 vCPUs (AMD EPYC, Intel Xeon).", "relaxations with a learned potential, and not DFT, 2 runs (153 atoms): 6 to 7 s each on one shared H100.", "r²SCAN relaxation and single point, in our DFT code, 6 runs (153 to 154 atoms): 129 to 869 s each on 8 vCPUs (AMD EPYC, Intel Xeon).", "single points in HSE06, DD-PBE0, HISS, with the search for lower states, in our DFT code, 4 runs (153 to 154 atoms): 38 to 120 s each on one H100.", "HSE06 relaxation and single point, in our DFT code, 4 runs (153 to 154 atoms): 22 to 62 s each on one H100.", "the molecule O₂ in each method, in our DFT code (2 atoms): 188 s on 8 vCPUs (Intel Xeon).", "r²SCAN force constants by finite differences, in our DFT code (154 atoms): 285 s on 8 vCPUs (Intel Xeon).", "single points in r²SCAN, HSE06, DD-PBE0, HISS, with the search for lower states, in our DFT code (154 atoms): 2,787 s on 32 vCPUs (AMD EPYC).", "single points in HSE06, with the search for lower states, in our DFT code (154 atoms): 1,422 s on 32 vCPUs (AMD EPYC)."]}